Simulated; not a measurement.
{"formula": "La4SbTe3", "space_group": "I4/mmm", "property": "electric field gradients and quadrupole couplings", "method": {"name": "r²SCAN+rVV10", "program": "dft", "known_error": "In our tests on 74 crystals, 83 quadrupole couplings of various elements lay typically 10% from the measured ones, and within 25% four times in five, though small ones can be far off."}, "notes": ["The gradients are for atoms at rest. Vzz is the tensor's principal value of largest size. A coupling is the size of eQVzz/h, for the isotope's tabulated quadrupole moment Q (Stone, IAEA, INDC(NDS)-0833, 2021). A site's number counts its element's sites in the structure's order.", "Spin–orbit coupling is left out, which can move the gradients at and beside Sb and Te. In our tests it moved some heavy elements' by next to nothing, and Bi's in Bi₂Se₃ by over half."], "structure": {"cell": {"a": 6.475, "c": 12.97}, "sites": [["La", "4c", 0, 0.5, 0], ["La", "4e", 0, 0, 0.246], ["Sb", "2a", 0, 0, 0], ["Te", "2b", 0, 0, 0.5], ["Te", "4d", 0, 0.5, 0.25]], "relaxed_in": "r²SCAN+rVV10", "starting_structure": "a calculated one from the Alexandria database"}, "values": {"sites": {"La1": {"Vzz_1e21_V_per_m2": -5.66, "asymmetry": 0.04, "isotope": "139La", "quadrupole_coupling_size_MHz": 28.2, "highest_NQR_line_MHz": 6.05}, "La2": {"Vzz_1e21_V_per_m2": -2.33, "asymmetry": 0.0, "isotope": "139La", "quadrupole_coupling_size_MHz": 11.6, "highest_NQR_line_MHz": 2.49}, "Sb": {"Vzz_1e21_V_per_m2": -2.4, "asymmetry": 0.0, "Vzz_axis": "along c (towards a neighbouring La)", "isotope": "121Sb", "quadrupole_coupling_size_MHz": 31.5, "highest_NQR_line_MHz": 9.45}, "Te1": {"Vzz_1e21_V_per_m2": 2.84, "asymmetry": 0.0}, "Te2": {"Vzz_1e21_V_per_m2": -0.44, "asymmetry": 0.0}}}, "ground_state": {"method": "r²SCAN+rVV10", "program": "dft", "energy_above_hull_meV_per_atom": 2, "magnetic_order": "none"}, "notes_on_the_results": {"notes": ["By Löwdin's projections, Sb's p orbital along the axis of Vzz holds 1.30 electrons, and the two across it 1.29 each on average. These counts move charge from anions to cations, so they compare only between sites with like neighbours, and to about 0.03 electron. In our tests an imbalance of under 0.2 electron followed the gradient poorly.", "At La1, La2, Te1 and Te2, a coarser mesh of k-points may change the gradient by up to a quarter, or by 0.04 × 10²¹ V/m² where it is small."]}, "run_times": {"this_property": ["r²SCAN+rVV10 single point with electric field gradients, 2 runs (8 atoms): 17 s (1,600 k-points) and 26 s (800 k-points) on 16 vCPUs.", "r²SCAN+rVV10 single point (8 atoms, 392 k-points): 35 s on 4 vCPUs (AMD EPYC).", "Together these used 14 vCPU-minutes."]}}